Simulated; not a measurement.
{"formula": "Y2Pd6Sn", "space_group": "P-3m1", "property": "relaxed structure and formation energy", "method": {"name": "r²SCAN", "program": "dft", "known_error": "On alloys and other crystals with few anions or none in our tests, it missed measured formation enthalpies by 0.05 eV per atom and volumes by 1.5% on average. Its competing phases and elements may have used any of our builds. Put on one zero, their energies agreed within 0.13 meV per atom in nine of ten, but about one magnetic run in fifty ended in another state."}, "notes": ["A learned potential took the relaxation's first steps, and DFT finished it. No distortion of lower symmetry was looked for, except any that an order of spins or orbitals brings, so the crystal may be unstable against one.", "The values with spin–orbit coupling rest on a further run, with no atom moved. All the others leave it out.", "The hull is built from a list of measured and predicted phases of these elements, in the same method. Most of those were relaxed by a learned potential and then loosely by DFT, which in a few left the potential's cell as it was.", "In our tests the cohesive energies of 22 transition metals missed by 0.4 eV per atom on average, and a compound carries its elements' errors in proportion.", "The states at the Fermi level are averaged over about 0.1 eV.", "The formation energy is relative to hcp Y (ferromagnetic in r²SCAN, unlike the real metal; the moments lower that metal by about 40 meV per Y atom), fcc Pd (ferromagnetic in r²SCAN, unlike the real metal; the moments lower that metal by about 10 meV per Pd atom) and grey Sn.", "Our list of phases has no other structure of this formula, so none was compared.", "r²SCAN puts grey tin, the reference for Sn, about 0.1 eV per atom too far below white tin, the metal (against the real difference in Mehl et al., arXiv:2010.07168). So a metal's formation energy can be about 0.1 eV too high for each Sn atom, as our fit to measured intermetallics also finds, with a wide scatter. That changes its energy above the hull only where elemental Sn is a competing phase."], "values": {"formation_energy_eV_per_atom": -0.775, "energy_above_hull_meV_per_atom": 77, "cohesive_energy_eV_per_atom": 4.79, "band_gap_eV": 0.0, "states_at_fermi_level_per_eV_per_atom": 0.42, "unenhanced_sommerfeld_coefficient_mJ_per_K2_per_mol_of_atoms": 0.98, "density_g_per_cm3": 9.2, "volume_Å3_per_atom": 18.75, "magnetic_order": "none", "formation_energy_with_spin_orbit_eV_per_atom": -0.771, "band_gap_with_spin_orbit_eV": 0.0, "states_at_fermi_level_with_spin_orbit_per_eV_per_atom": 0.42, "dimensions_of_bonding": 3, "is_polar": false, "nearest_neighbours_Å": {"Pd–Sn": 2.59, "Y–Pd": 2.97}, "neighbours": {"Y": "12 Pd (6 at 2.97, 3 at 3.37 and 3 at 3.39 Å) and 3 Sn at 3.47 Å", "Pd": "1 Sn at 2.59 Å, 6 Pd (2 at 2.70, 2 at 2.76 and 2 at 3.00 Å) and 4 Y (2 at 2.97, 1 at 3.37 and 1 at 3.39 Å)", "Sn": "6 Pd at 2.59 Å and 6 Y at 3.47 Å [distorted icosahedron]"}, "shortest_distances_of_other_pairs_Å": {"Y–Y": 3.95}, "lowest_mixture_of_other_formulas": [{"formula": "YPd3", "space_group": "Pm-3m", "share_of_atoms": 0.593, "formation_energy_eV_per_atom": -0.883, "structure_is_from": "the Materials Project"}, {"formula": "YPd2Sn", "space_group": "P6_3/mmc", "share_of_atoms": 0.296, "formation_energy_eV_per_atom": -0.913, "structure_is_by_analogy": true}, {"formula": "Pd2Sn", "space_group": "Pnma", "share_of_atoms": 0.111, "formation_energy_eV_per_atom": -0.528, "structure_is_from": "the Materials Project"}], "energy_above_that_mixture_meV_per_atom": 77}, "structure": {"cell": {"a": 5.701, "c": 5.993}, "sites": [["Y", "2d", "1/3", "2/3", 0.1817], ["Pd", "6i", 0.1756, 0.8244, 0.6795], ["Sn", "1a", 0, 0, 0]], "relaxed_in": "r²SCAN", "before_relaxation": {"source": "a guess, made by putting other elements into a known structure and scaling its cell", "space_group": "P-3m1", "cell": {"a": 5.747, "c": 5.974}, "sites": [["Y", "2d", "1/3", "2/3", 0.1988], ["Pd", "6i", 0.1745, 0.8255, 0.6792], ["Sn", "1a", 0, 0, 0]]}}, "notes_on_the_results": {"notes": ["The YPd₂Sn in the mixture lies 28 meV per atom below a measured form, which is in space group Fm-3m (COD 1523938).", "No lower state came from starting with parallel spins."]}, "run_times": {"relaxation_and_ground_state": ["The learned potential PET-MAD, first guess at the structure, which DFT may not use (9 atoms): 11 s on 4 vCPUs (Intel Xeon).", "r²SCAN single point, 5 runs (9 atoms): from 6 s (180 k-points, light settings) to 17 s (675 k-points) on 4 vCPUs (AMD EPYC), summing to 53 s.", "r²SCAN relaxation (9 atoms, 336 k-points, 6 steps): 9 s on 16 vCPUs (AMD EPYC).", "r²SCAN single point with band energies (9 atoms, 336 k-points, bands at 189 k-points): 10 s on 16 vCPUs (AMD EPYC).", "r²SCAN single point with density of states (9 atoms, 5×5×5 k-mesh, 10×10×10 k-mesh for the density of states): 15 s on 4 vCPUs (AMD EPYC).", "r²SCAN+SOC single point with density of states (9 atoms, 5×5×5 k-mesh, 10×10×10 k-mesh for the density of states): 21 s on 16 vCPUs (AMD EPYC).", "Together these used 16 vCPU-minutes."]}}